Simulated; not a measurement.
{"material": "Cr(110) on CaO(001) (rock salt structure)", "family": "metal films on oxides and halides", "design": {"metal": "Cr(110)", "substrate": "CaO(001)"}, "interface": "Cr(110) on CaO(001) (rock salt structure)", "metal_structure": "bcc", "model": "A clean film on a clean face, at 0 K. It is strained to a common cell with at least six of its atoms to a layer, and never to a smaller one or a multiple of that, even where the two lattices match, so it usually meets the face at many different sites. The work of adhesion is the work to part them, or twice the metal's surface energy if that is less. The contact angle follows from it by the Young–Dupré equation.", "method": "r²SCAN+rVV10 with PAW at 450 eV, in our DFT code. The learned potential PET-MAD searched for the face's reconstruction and the film's placing, and DFT relaxed the lowest that it found, with the ceramic's lower half held and the film's outer layers rigid. There is no dipole correction. Each material's crystal and surface energy, and an insulator's band edges, were calculated once beforehand, and aren't among this design's timed runs.", "check_against_measurements": {"summary": "The work of adhesion was compared with published wetting, mostly read at second hand (Harding 1970, Ogino 1973, Li 1992, Gladkikh 2015, and others). Nearly all is of liquid drops, whose works were divided by 0.78, the median ratio of the liquids' measured tensions to the calculated surface energies. On 46 pairs, changes were 0.73 J/m² off, against 0.84 for predicting none, but changes of substrate alone were no better than predicting none, and Fe, Co and Ni on silica came out about 1 J/m² too low. So the least change is supported only for a change of metal. A single contact angle, fitted to all pairs, does better, at 0.60. Pairs that reacted in the laboratory were left out, though some are allowed here, such as Ti on MgO. The angle was not scored, and the height and the barrier are unchecked. Three pairs that were found later, on Y₂O₃ and BaTiO₃, were missed by 0.4 to 0.6 J/m², and leave those figures nearly as they are. Only 16 of the listed crystals were compared, so the rest are unchecked, as are films of Sb, Bi and compounds.", "properties": {"work of adhesion": {"bar": "missed, with an error in a change of 0.73 J/m² where at most 0.45 was allowed, and 73% of signs right where 80% were needed", "least_change_taken_as_resolved": "0.8 J/m²"}}, "failed": {"a work of adhesion's change between two substrates": "an error in a change of 0.68 J/m², against a bar of 0.45 and 0.60 for predicting no change"}}, "known_limit": "The work to part is the strained film's, while the metal's surface energy is the unstrained one. The contact angle, the cap on the work of adhesion and any interface energy therefore mix the two, and may be biased where the strain changes the film's area by over 5%, as it does in this cell. The size of that bias wasn't calculated.", "warnings": ["This method makes chromium far too magnetic, with 2.4 to 2.8 μB inside test films and a lattice constant of 2.945 Å in our DFT code, and 2.7 μB and 2.950 Å for the crystal in VASP, against a measured 0.62 μB and 2.884 Å (as quoted by Harris-Lee et al. 2021, arXiv:2103.02532). Held nonmagnetic, in cells of other strains, its surface energy was a quarter higher, and its work to part about 0.1 J/m² higher on three oxides and 1.0 higher on one nitride. So its values needn't be real chromium's.", "The pair was screened for reactions by a potential with no spin, which can miss this metal's."], "work_of_adhesion_J_per_m2": 1.39, "work_to_part_J_per_m2": 1.39, "work_to_part_before_sides_relax_J_per_m2": 2.17, "work_to_part_by_PET_MAD_J_per_m2": 1.02, "contact_angle_degrees": 124, "metal_surface_energy_J_per_m2": 3.13, "ceramic_surface_energy_mean_of_both_faces_J_per_m2": 0.93, "first_layer_above_highest_ceramic_atom_angstrom": 2.59, "first_layer_to_nearest_ceramic_atom": {"Cr–Ca": {"least_angstrom": 3.07, "mean_angstrom": 3.12}, "Cr–O": {"least_angstrom": 2.0, "mean_angstrom": 3.03}}, "in_the_top_angstrom_of_a_cell_of_the_bare_face": "1 Ca and 1 O", "area_angstrom2": 68.5, "film_principal_strains": [-0.0062, -0.063], "angle_as_laid_between_film_shortest_in_plane_bond_and_face_shortest_repeat_degrees": 26.6, "k_mesh": [5, 2, 1], "electron_barrier_with_HSE06_edges_eV": 2.01, "ceramic_HSE06_gap_on_its_mesh_eV": 5.31, "barrier_range_over_the_middle_atoms_eV": 0.67, "barrier_definition": "The bulk's HSE06 conduction edge, lined up on the electrostatic potential at the slab's middle atoms, less the slab's r²SCAN+rVV10 Fermi level. The range is the span of those atoms' line-ups. That span is between single sites of a thin, relaxed slab, and isn't the mean's error. In 173 test designs the innermost atoms alone moved the mean by at most about 0.25 eV.", "bulk_HSE06_and_r2SCAN_edges_seconds_on_16_CPUs": 8, "structure_relaxed_by_PET_MAD": {"cell_angstrom": [[3.38, 3.38, 0.0], [-10.139, 10.139, 0.0], [0.0, 0.0, 26.965]], "elements": ["Ca", "Ca", "Ca", "Ca", "Ca", "Ca", "O", "O", "O", "O", "O", "O", "Ca", "Ca", "Ca", "Ca", "Ca", "Ca", "O", "O", "O", "O", "O", "O", "Ca", "Ca", "Ca", "Ca", "Ca", "Ca", "O", "O", "O", "O", "O", "O", "Ca", "Ca", "Ca", "Ca", "Ca", "Ca", "O", "O", "O", "O", "O", "O", "Cr", "Cr", "Cr", "Cr", "Cr", "Cr", "Cr", "Cr", "Cr", "Cr", "Cr", "Cr", "Cr", "Cr", "Cr", "Cr", "Cr", "Cr", "Cr", "Cr", "Cr", "Cr", "Cr", "Cr", "Cr", "Cr", "Cr", "Cr", "Cr", "Cr", "Cr", "Cr", "Cr", "Cr", "Cr", "Cr", "Cr", "Cr", "Cr", "Cr", "Cr", "Cr", "Cr", "Cr", "Cr", "Cr", "Cr", "Cr"], "positions_angstrom": [[-5.07, 8.449, 5.5], [-5.07, 11.829, 5.5], [-1.69, 5.069, 5.5], [-1.69, 8.449, 5.5], [-8.45, 11.829, 5.5], [1.69, 5.069, 5.5], [-6.76, 10.139, 5.522], [-6.76, 13.518, 5.522], [-3.38, 6.759, 5.522], [-3.38, 10.139, 5.522], [0.0, 3.379, 5.522], [-0.0, 6.759, 5.522], [-6.76, 6.76, 7.859], [-6.76, 10.139, 7.859], [-3.38, 3.38, 7.859], [-3.38, 6.76, 7.859], [0.0, 0.0, 7.859], [-0.0, 3.38, 7.859], [-5.07, 8.45, 7.859], [-8.45, 8.45, 7.859], [-1.69, 5.07, 7.859], [-5.07, 5.07, 7.859], [1.69, 1.69, 7.859], [-1.69, 1.69, 7.859], [-5.057, 8.454, 10.255], [-8.449, 8.451, 10.218], [-1.689, 5.072, 10.218], [-5.08, 5.07, 10.262], [1.68, 1.69, 10.262], [-1.677, 1.694, 10.255], [-6.758, 10.143, 10.276], [3.342, 3.404, 10.324], [-3.417, 6.784, 10.324], [-3.342, 10.122, 10.323], [0.038, 3.362, 10.323], [0.001, 6.763, 10.276], [-6.806, 6.862, 12.746], [-6.756, 10.142, 12.655], [-3.377, 3.383, 12.655], [-3.328, 6.664, 12.749], [-10.088, 10.044, 12.749], [-0.046, 3.482, 12.746], [-5.012, 8.492, 12.945], [-8.446, 8.453, 12.442], [-1.686, 5.073, 12.442], [-5.115, 5.035, 12.94], [-8.495, 11.794, 12.939], [-1.633, 1.732, 12.945], [-7.049, 13.29, 15.566], [-4.201, 12.69, 15.504], [-6.465, 17.113, 15.567], [-11.926, 18.502, 14.896], [-9.303, 17.735, 15.5], [-11.718, 22.072, 14.903], [-5.167, 15.122, 14.896], [-5.923, 10.975, 15.5], [-8.339, 15.312, 14.903], [-10.429, 20.049, 15.566], [-10.961, 16.07, 15.504], [-13.224, 20.493, 15.567], [-6.758, 15.206, 17.376], [-3.924, 14.655, 17.373], [-9.59, 15.76, 17.368], [-11.827, 20.279, 17.375], [-8.986, 19.771, 17.359], [-14.67, 20.784, 17.354], [-5.606, 13.011, 17.359], [-12.97, 22.52, 17.368], [-8.447, 13.519, 17.375], [-10.684, 18.035, 17.373], [-7.911, 17.405, 17.354], [-13.518, 18.586, 17.376], [-7.038, 13.236, 19.383], [-4.222, 12.672, 19.383], [-6.475, 17.179, 19.383], [-12.108, 18.305, 19.383], [-9.291, 17.742, 19.383], [-11.545, 22.248, 19.383], [-5.348, 14.926, 19.383], [-5.912, 10.982, 19.383], [-8.165, 15.489, 19.383], [-10.418, 19.995, 19.383], [-10.981, 16.052, 19.383], [-13.234, 20.559, 19.383], [-6.757, 15.207, 21.465], [-3.94, 14.644, 21.465], [-9.573, 15.77, 21.465], [-11.826, 20.277, 21.465], [-9.01, 19.714, 21.465], [-14.643, 20.84, 21.465], [-5.63, 12.954, 21.465], [-12.953, 22.53, 21.465], [-8.446, 13.517, 21.465], [-10.7, 18.024, 21.465], [-7.883, 17.46, 21.465], [-13.516, 18.587, 21.465]]}, "structure_relaxed_by_DFT": {"cell_angstrom": [[3.38, 3.38, 0.0], [-10.139, 10.139, 0.0], [0.0, 0.0, 26.965]], "elements": ["Ca", "Ca", "Ca", "Ca", "Ca", "Ca", "O", "O", "O", "O", "O", "O", "Ca", "Ca", "Ca", "Ca", "Ca", "Ca", "O", "O", "O", "O", "O", "O", "Ca", "Ca", "Ca", "Ca", "Ca", "Ca", "O", "O", "O", "O", "O", "O", "Ca", "Ca", "Ca", "Ca", "Ca", "Ca", "O", "O", "O", "O", "O", "O", "Cr", "Cr", "Cr", "Cr", "Cr", "Cr", "Cr", "Cr", "Cr", "Cr", "Cr", "Cr", "Cr", "Cr", "Cr", "Cr", "Cr", "Cr", "Cr", "Cr", "Cr", "Cr", "Cr", "Cr", "Cr", "Cr", "Cr", "Cr", "Cr", "Cr", "Cr", "Cr", "Cr", "Cr", "Cr", "Cr", "Cr", "Cr", "Cr", "Cr", "Cr", "Cr", "Cr", "Cr", "Cr", "Cr", "Cr", "Cr"], "positions_angstrom": [[-5.07, 8.449, 5.5], [-5.07, 11.829, 5.5], [-1.69, 5.069, 5.5], [-1.69, 8.449, 5.5], [-8.45, 11.829, 5.5], [1.69, 5.069, 5.5], [-6.76, 10.139, 5.522], [-6.76, 13.518, 5.522], [-3.38, 6.759, 5.522], [-3.38, 10.139, 5.522], [0.0, 3.379, 5.522], [0.0, 6.759, 5.522], [-6.76, 6.76, 7.859], [-6.76, 10.139, 7.859], [-3.38, 3.38, 7.859], [-3.38, 6.76, 7.859], [0.0, 0.0, 7.859], [0.0, 3.38, 7.859], [-5.07, 8.45, 7.859], [-8.45, 8.45, 7.859], [-1.69, 5.07, 7.859], [-5.07, 5.07, 7.859], [1.69, 1.69, 7.859], [-1.69, 1.69, 7.859], [-5.062, 8.456, 10.266], [-8.45, 8.449, 10.209], [-1.69, 5.07, 10.209], [-5.078, 5.063, 10.266], [1.682, 1.683, 10.266], [-1.682, 1.696, 10.266], [-6.76, 10.139, 10.26], [3.35, 3.392, 10.297], [-3.409, 6.772, 10.297], [-3.351, 10.126, 10.298], [0.029, 3.366, 10.297], [-0.0, 6.759, 10.26], [-6.805, 6.852, 12.679], [-6.76, 10.139, 12.644], [-3.38, 3.379, 12.644], [-3.335, 6.666, 12.679], [-10.094, 10.046, 12.679], [-0.046, 3.472, 12.679], [-5.036, 8.479, 12.788], [-8.45, 8.449, 12.43], [-1.69, 5.069, 12.43], [-5.105, 5.039, 12.788], [-8.485, 11.798, 12.788], [-1.656, 1.719, 12.788], [-6.96, 13.397, 15.737], [-4.212, 12.684, 15.622], [-6.562, 17.02, 15.737], [-11.948, 18.489, 14.788], [-9.31, 17.734, 15.622], [-11.712, 22.066, 14.788], [-5.189, 15.11, 14.788], [-5.93, 10.974, 15.622], [-8.333, 15.307, 14.788], [-10.34, 20.156, 15.737], [-10.971, 16.063, 15.622], [-13.321, 20.4, 15.737], [-6.76, 15.208, 17.81], [-3.965, 14.656, 17.715], [-9.556, 15.761, 17.715], [-11.83, 20.278, 17.759], [-9.007, 19.715, 17.789], [-14.654, 20.842, 17.789], [-5.627, 12.955, 17.789], [-12.936, 22.521, 17.715], [-8.45, 13.519, 17.759], [-10.725, 18.035, 17.715], [-7.894, 17.462, 17.789], [-13.52, 18.588, 17.81], [-7.042, 13.237, 19.891], [-4.226, 12.674, 19.891], [-6.479, 17.18, 19.891], [-12.112, 18.307, 19.891], [-9.295, 17.743, 19.891], [-11.549, 22.25, 19.891], [-5.352, 14.927, 19.891], [-5.916, 10.984, 19.891], [-8.169, 15.49, 19.891], [-10.422, 19.996, 19.891], [-10.985, 16.053, 19.891], [-13.238, 20.56, 19.891], [-6.761, 15.208, 21.974], [-3.944, 14.645, 21.974], [-9.577, 15.772, 21.974], [-11.83, 20.278, 21.974], [-9.014, 19.715, 21.974], [-14.647, 20.841, 21.974], [-5.634, 12.955, 21.974], [-12.957, 22.531, 21.974], [-8.45, 13.518, 21.974], [-10.704, 18.025, 21.974], [-7.887, 17.462, 21.974], [-13.52, 18.588, 21.974]]}, "run_times": ["search of a film's placings with PET-MAD (96 atoms): 76 s on 16 vCPUs (AMD EPYC).", "r²SCAN+rVV10 relaxation of a slab in our DFT code, 5 runs (48 to 96 atoms): 61 to 1,029 s each on 16 vCPUs (AMD EPYC, Intel Xeon).", "r²SCAN+rVV10 levels of a slab in our DFT code (96 atoms): 95 s on 16 vCPUs (AMD EPYC)."]}